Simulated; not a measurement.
{"formula": "MgZr3Zn2", "space_group": "P4/mmm", "property": "electric field gradients and quadrupole couplings", "method": {"name": "r²SCAN", "program": "dft", "known_error": "In our tests on 74 crystals, 83 quadrupole couplings of various elements lay typically 10% from the measured ones, and within 25% four times in five, though small ones can be far off."}, "notes": ["The gradients are for atoms at rest. Vzz is the tensor's principal value of largest size. A coupling is the size of eQVzz/h, for the isotope's tabulated quadrupole moment Q (Stone, IAEA, INDC(NDS)-0833, 2021). A site's number counts its element's sites in the structure's order."], "caution": "Some of these results are doubtful; see the notes after them.", "structure": {"cell": {"a": 3.375, "c": 10.265}, "sites": [["Mg", "1a", 0, 0, 0], ["Zr", "1d", 0.5, 0.5, 0.5], ["Zr", "2h", 0.5, 0.5, 0.1821], ["Zn", "2g", 0, 0, 0.339]], "relaxed_in": "r²SCAN", "starting_structure": "a calculated one from the Alexandria database"}, "values": {"sites": {"Mg": {"Vzz_1e21_V_per_m2": 0.64, "asymmetry": 0.0, "isotope": "25Mg", "quadrupole_coupling_size_MHz": 3.1, "highest_NQR_line_MHz": 0.929}, "Zr1": {"Vzz_1e21_V_per_m2": -0.26, "asymmetry": 0.0, "isotope": "91Zr", "quadrupole_coupling_size_MHz": 1.12, "highest_NQR_line_MHz": 0.337}, "Zr2": {"Vzz_1e21_V_per_m2": 1.18, "asymmetry": 0.0, "isotope": "91Zr", "quadrupole_coupling_size_MHz": 5.02, "highest_NQR_line_MHz": 1.51}, "Zn": {"Vzz_1e21_V_per_m2": -0.98, "asymmetry": 0.0, "Vzz_axis": "along c", "isotope": "67Zn", "quadrupole_coupling_size_MHz": 2.9, "highest_NQR_line_MHz": 0.871}}}, "ground_state": {"method": "r²SCAN", "program": "dft", "energy_above_hull_meV_per_atom": 47, "magnetic_order": "none"}, "notes_on_the_results": {"notes": ["At Mg, Zr1 and Zr2, a coarser mesh of k-points may change the gradient by up to a quarter, or by 0.04 × 10²¹ V/m² where it is small."]}, "run_times": {"this_property": ["r²SCAN single point with electric field gradients (6 atoms, 3,380 k-points): 10 s on 16 vCPUs (AMD EPYC).", "r²SCAN single point with electric field gradients (6 atoms, 1,568 k-points): 24 s on 4 vCPUs (Intel Xeon).", "Together these used 4.3 vCPU-minutes."]}}